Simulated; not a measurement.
{"defect": "a vacancy of O", "passivant": "2 F", "place": "1.3 Å into the amorphous In₂O₃ from interface 1, amorphous In₂O₃ under amorphous HfO₂", "stack": "amorphous HfO₂ on amorphous In₂O₃", "series": ["the passivants of one O vacancy (at O91, a vacancy of O) in a stack of amorphous HfO₂ on amorphous In₂O₃, by the passivant", "2 F at the O vacancy of amorphous In₂O₃ in a stack of amorphous HfO₂ on amorphous In₂O₃, by its depth at interface 1, amorphous In₂O₃ under amorphous HfO₂"], "model": "The clean cell has 250 atoms and is 11.0 × 11.0 Å in the plane. It repeats 14 Å of amorphous In₂O₃ and 12 Å of amorphous HfO₂, with no vacuum. The periodic stack has 14 Å of amorphous In₂O₃ and 12 Å of amorphous HfO₂, with two abrupt interfaces and no hydrogen. Both glasses were melted and quenched together, with walls to keep their cations from mixing, on the learned potential NEP89, and then annealed on the learned potential PET-MAD, while a restraint kept the layers from polarising along the normal. This one was chosen from 8 that r²SCAN relaxed, by their energies, gaps, built-in fields and odd coordinations. r²SCAN aged it by keeping whichever of 420 local disturbances lowered it without ordering the glass further, and relaxed its atoms and its period at a fixed area. It is one model of many possible local structures.", "method": "Plane-wave PAW DFT in our DFT code, with waves that fade out about a cutoff of 510 eV and end at 561, the one k-point (¼, ¼, ¼) and 0.01 eV of Gaussian smearing. The meta-GGA r²SCAN and the screened hybrid HSE06 each relaxed all the atoms, at a fixed lattice. The learned potential PET-MAD, which knows no charge, relaxed 44 starts of the bare defect and 106 with the passivant, and proposed their forms. Rough neutral single points, and then the relaxed states' orbitals, suggested which charges could be stable with the Fermi level between about -0.3 and 3.6 eV on HSE06's scale below. No charge past ±4 was tried, nor past ±2 in a cell that differs from the clean one only by an O atom or an added H. r²SCAN relaxed the likeliest forms, and any that were built by rule, with the charge +2, +1 or 0 when bare and +2, +1 or 0 with the passivant. In each charge that the bare defect or the passivated one held, it also relaxed any new form among the lowest two that another learned potential found from those forms and 32 or more distortions. For the bare and the passivated defect that search had two rounds, whose starts and forms are counted together, repeats included. The second had more and other distortions, and handed up to twice as many forms to r²SCAN. HSE06 relaxed the lowest of them, and further starts. Each charge's lowest state was then solved again with a free spin and a search for lower electronic states. A charge counts only if it stays at the defect, and its periodic images are removed by this study's own solution of Komsa and Pasquarello's model for layered dielectrics. The single points are only of the charges that HSE06 holds. So small a cell can't show a shallow level. A layer's band edges are calculated apart, in the same functional on a k-mesh, and lined up by the potential at its inner atoms. They are the bulk material's, and lack a thin layer's confinement, though a monolayer's are those of the lone sheet. A crystal's have r²SCAN's shift from spin–orbit coupling, which nothing else has, and a glass's lie in the tails of its bands. No energy has vibrations or temperature.", "known_errors": "Against 10 measured activation energies of H₂'s reaction with dangling bonds and of the H's loss, with zero-point terms, HSE06 was 0.35 eV off on average (16% of their size). That missed our marks, but beat predicting no change between like cases. The others' mean misses were: HISS 0.36 eV (17%), r²SCAN 0.39 eV (18%). At the Si and Ge of a channel, its barriers counted from H₂ in the gas were on average 0.33 eV too low (21%), and its energies to free an H atom 0.48 eV too high (18%). Some of the measured barriers count from H₂ dissolved in the oxide, which could move that first error by 0.1 eV (6%) either way. Those are all in Si, SiGe, SiC or SiO₂, and no other material's, passivant's or step's energy was checked. r²SCAN's anharmonic X–H stretches were on average 2.6% from 12 measured ones, some of them on free surfaces. That failed our check, as it did no better between like cases than predicting no change. Against 10 measured levels of dangling bonds at Si and SiC under SiO₂, HSE06 was 0.58 eV off on average (28% of the gap). That failed our check, as it did no better between like cases than predicting no change. On Si its +1/0 levels were on average 0.31 eV too low (28%), and its 0/−1 levels 0.13 eV too high (12%). On SiC those of a C adatom over a second-layer C, which may not be the measured centre, were 2.01 eV too high (62%). Against 46 measured levels of main-group defects in bulk crystals, placed in the middle of such stacks' channels, HSE06 gave a value for 43, and was 0.13 eV off on average (7% of the gap). That missed our marks, but beat predicting no change between like cases. Against 24 measured levels of transition metals placed likewise, HSE06 was 0.18 eV off on average (13% of the gap). That passed our check. Against 9 measured levels in insulators, which are less surely assigned, HSE06 gave a value for 7, and was 0.54 eV off on average (8% of the insulator's calculated gap), mostly too low. That missed our marks, but beat predicting no change between like cases. Against 36 measured valence offsets at insulators, HSE06 was 0.73 eV off on average (36% of their size), mostly too low. That missed our marks, but beat predicting no change between like cases. HSE06's isotropic hyperfine couplings were a median of 22% from 9 measured ones. That missed our marks, but beat predicting no change between like cases. A 4×4 k-mesh moved r²SCAN's formation energies of seven defects by up to 0.03 eV (about 1%) in a stack on Si that is 12 Å wide, and a Si vacancy's by 0.18 eV (about 5%) in one of 11 Å. The search for forms had one round unless the method says two, and it can miss a lower one, above all in a glass. After one round, a harder search put some charge over 0.1 eV lower in r²SCAN in 18 of 70 random defects, by 0.55 eV on average (19% of those formation energies) and up to 1.3. After two, a third round did so in 8 of 50 others, by 0.47 eV on average (23% of those formation energies) and up to 1.0. A state with fewer than two unpaired electrons had our DFT code's light search for lower electronic states, and its standard one lowered none of 180 such states. In 139 defects, VASP's r²SCAN levels on the same structures differed by 0.02 eV on average (0.8% of the first layer's HSE06 gap). In 73 cases drawn at random, a wider search from another seed found a passivated form over 0.1 eV lower in r²SCAN for 21, by up to 3.44 eV (74% of its binding energy). In 69 cases, VASP's r²SCAN binding energy on the same structures differed by 0.03 eV on average (0.5%).", "notes": ["The lone interstitial: In HSE06's charge −1 it brings the new bonds In3–F251, In5–F251, In12–F251, In28–O125 and In51–O61. Charge +1 is lower in part of the gap, with holes in a new bond between two of the stack's anions beside the F. At the valence edge only the ion is used, since such a glass can trap holes in that way by itself.", "Bare: In r²SCAN charge +2 lies 0.88 eV lower, by its relaxation alone, once the defect has moved to a site nearby, which isn't counted here.", "Bare: No vacancy was annealed. An ionic glass can close up around an ionised one, so charge +2 may reach lower forms, which would raise its levels. In two bulk cells of amorphous IGZO, anneals gained 0.5 to 0.9 eV, though much of that may have been the glass's own ageing.", "Bare: A level within about 1 eV of an edge of amorphous In₂O₃ may be that of a carrier which the glass traps by itself, beside the defect.", "Bare: At a level outside the gap of amorphous In₂O₃, one of the two charges would in time give its carrier to those bands. It stays at the defect here, since this thin cell's gap is wider or its own atoms hold it.", "With the passivant: Other charges were tried only in r²SCAN, which gave none that HSE06 took up. This cell can't show a shallow level.", "The interstitial F that some binding energies count from isn't at the named place in every charge. In HSE06 its charge −1 lies 3.2 Å into the amorphous In₂O₃."], "conventions": "Edges, levels and orbitals count from each functional's own valence edge of amorphous In₂O₃, where that layer comes nearest to the bare defect, though a lone interstitial inside that layer counts from the edge at its own place. A built-in field makes that edge vary with depth, which moves any energy that changes the charge. A binding energy is what it takes to remove the passivant, and a reaction energy is negative where passivation gives energy off. An energy at an edge or at mid-gap has the Fermi level there in amorphous In₂O₃, and each defect in its lowest held charge. Atoms keep their numbers in the clean stack, added ones follow those, and z runs across the layers. Each near atom is at its periodic image nearest the defect, so a bond may cross the cell's edge. An IAO charge is an atom's charge in our DFT code's intrinsic atomic orbitals.", "band_edges_eV": {"HSE06": {"amorphous In₂O₃": {"valence": 0.0, "conduction": 2.04}, "amorphous HfO₂": {"valence": -0.28, "conduction": 5.28}}, "HISS": {"amorphous In₂O₃": {"valence": 0.0, "conduction": 2.96}, "amorphous HfO₂": {"valence": -0.3, "conduction": 6.06}}, "TASK": {"amorphous In₂O₃": {"valence": 0.0, "conduction": 2.02}, "amorphous HfO₂": {"valence": -0.28, "conduction": 5.04}}, "r²SCAN": {"amorphous In₂O₃": {"valence": 0.0, "conduction": 1.12}, "amorphous HfO₂": {"valence": -0.27, "conduction": 4.17}}}, "binding_energy_eV": {"against 2 free F atoms": {"with both in charge 0": {"HSE06": 9.9, "HISS": 10.5}, "at the valence edge": {"HSE06": 3.59, "HISS": 2.87, "r²SCAN": 5.84}, "at mid-gap": {"HSE06": 5.63, "HISS": 5.83, "r²SCAN": 6.97}, "at the conduction edge": {"HSE06": 7.67, "HISS": 8.79, "r²SCAN": 8.09}}, "against 2 separate atoms of interstitial F, as found at one place 5.8 Å into the amorphous In₂O₃": {"at mid-gap, with that in its lowest charge, which in HSE06 is +1": {"HSE06": -0.01}}}, "reaction_energy_at_mid-gap_eV": {"exchanging atoms with F₂ molecules": {"HSE06": -4.08, "HISS": -4.54, "r²SCAN": -5.26}, "from 2 HF, giving off H₂": {"HSE06": 1.73}}, "effect on the gap of amorphous In₂O₃": {"bare, it has the charge +2 across the gap, as a fixed charge or an ionised donor; with the passivant, it is neutral across the gap": ["HSE06", "HISS", "r²SCAN"]}, "lowest_held_charges_as_the_Fermi_level_rises_through_that_gap": {"bare": {"HSE06": ["+2"], "HISS": ["+2"], "TASK": ["+2"], "r²SCAN": ["+2"]}, "passivated": {"HSE06": ["0"], "HISS": ["0"], "r²SCAN": ["0"]}}, "charge_transition_levels_eV": {"bare": {"+2/0": {"HSE06": 3.15, "HISS": 3.81, "TASK": 2.57}}, "passivated": "No deep level was found."}, "agreement_of_the_functionals": {"spread_of_the_binding_energy_at_mid-gap": "1.34 eV, or 24% of HSE06's binding energy", "all_give_the_reaction_with_the_elements_one_sign": true, "all_give_one_effect_on_the_gap": true}, "bare_at_mid-gap_in_HSE06": [{"charge": "+2", "net_spin_moment_mu_B": 0, "atoms": [{"atom": "In17", "bonds_angstrom": {"O203": 2.132, "O225": 2.165, "O120": 2.19, "O126": 2.198, "O102": 2.217, "O57": 2.23}, "iao_charge": 1.19, "iao_charge_in_the_clean_stack": 1.19}, {"atom": "Hf146", "bonds_angstrom": {"O126": 1.942, "O180": 2.008, "O106": 2.035, "O56": 2.131, "O60": 2.179, "O90": 2.222}, "iao_charge": 1.52}, {"atom": "In1", "bonds_angstrom": {"O90": 2.072, "O57": 2.076, "O70": 2.078, "O115": 2.222, "O225": 2.43}, "iao_charge_in_the_clean_stack": 1.2}, {"atom": "In18", "bonds_angstrom": {"O202": 2.022, "O112": 2.064, "O60": 2.129, "O115": 2.167, "O116": 2.238}, "iao_charge_in_the_clean_stack": 1.2}, {"atom": "In2", "bonds_angstrom": {"O54": 2.104, "O67": 2.138, "O223": 2.142, "O73": 2.243, "O216": 2.287, "O122": 2.348}, "iao_charge": 1.26, "iao_charge_in_the_clean_stack": 1.25}, {"atom": "O79", "bonds_angstrom": {"In8": 2.075, "In48": 2.116, "In4": 2.143}, "bond_angles_degrees": [100.4, 104.0, 132.1], "iao_charge": -0.82, "iao_charge_in_the_clean_stack": -0.79}, {"atom": "In8", "bonds_angstrom": {"O79": 2.075, "O112": 2.128, "O57": 2.179, "O64": 2.217, "O96": 2.372, "O115": 2.469}, "iao_charge": 1.24}, {"atom": "O239", "bonds_angstrom": {"In11": 2.07, "In5": 2.16, "In44": 2.166}, "bond_angles_degrees": [94.1, 118.6, 123.4], "iao_charge": -0.84, "iao_charge_in_the_clean_stack": -0.82}], "distances_across_the_defect_angstrom": {"In17–In1": 3.3, "In17–Hf146": 3.48, "In1–In18": 3.62, "Hf146–In1": 3.76, "Hf146–In18": 4.0, "In17–In18": 4.55}, "new_bonds_angstrom": {"In2–O216": 2.29, "In8–O64": 2.22, "In13–O174": 2.28, "In17–O57": 2.23, "In35–O101": 2.48, "In38–O225": 2.34, "In48–O122": 2.36}, "broken_bonds_angstrom": {"In2–O79": 3.14, "In8–O239": 3.13, "In13–O90": 2.62, "In46–O225": 3.26, "O129–Hf147": 3.09}, "largest_move_of_a_host_atom_angstrom": {"within 5 Å": 0.93, "beyond": 0.6}, "included_correction_for_periodic_images_eV": 0.1}], "passivated_in_HSE06": [{"charge": "0", "net_spin_moment_mu_B": 0, "atoms": [{"atom": "F251", "bonds_angstrom": {"In17": 2.173, "Hf146": 2.31, "In1": 2.407}, "bond_angles_degrees": [95.2, 97.7, 98.1], "iao_charge": -0.5}, {"atom": "F252", "bonds_angstrom": {"In17": 2.127, "Hf156": 2.238}, "bond_angles_degrees": [97.9], "iao_charge": -0.5}, {"atom": "In17", "bonds_angstrom": {"O102": 2.1, "F252": 2.127, "O225": 2.159, "F251": 2.173, "O126": 2.178, "O120": 2.232}, "iao_charge": 1.25, "iao_charge_in_the_clean_stack": 1.19}, {"atom": "Hf146", "bonds_angstrom": {"O126": 1.987, "O106": 2.062, "O180": 2.12, "O56": 2.158, "O90": 2.159, "O60": 2.177, "F251": 2.31}, "iao_charge": 1.56}, {"atom": "In1", "bonds_angstrom": {"O57": 2.023, "O90": 2.087, "O70": 2.136, "O225": 2.266, "F251": 2.407, "O115": 2.482}, "iao_charge_in_the_clean_stack": 1.2}, {"atom": "In18", "bonds_angstrom": {"O202": 2.053, "O112": 2.06, "O60": 2.109, "O116": 2.181, "O115": 2.197}, "iao_charge": 1.22, "iao_charge_in_the_clean_stack": 1.2}, {"atom": "In13", "bonds_angstrom": {"O60": 2.067, "O84": 2.073, "O185": 2.078, "O56": 2.107, "O174": 2.197}, "iao_charge": 1.18, "iao_charge_in_the_clean_stack": 1.19}, {"atom": "O90", "bonds_angstrom": {"In1": 2.087, "In38": 2.128, "Hf146": 2.159}, "bond_angles_degrees": [108.7, 108.7, 113.6], "iao_charge": -0.82, "iao_charge_in_the_clean_stack": -0.81}], "distances_across_the_defect_angstrom": {"In17–In1": 3.39, "In17–Hf146": 3.39, "Hf146–In1": 3.55, "In1–In18": 3.66, "Hf146–In18": 3.77, "In17–In18": 4.56}, "new_bonds_angstrom": {"In1–F251": 2.41, "In13–O174": 2.2, "In17–F251": 2.17, "In17–F252": 2.13, "Hf144–O203": 2.08, "Hf144–O235": 2.19, "Hf146–F251": 2.31, "Hf156–F252": 2.24}, "broken_bonds_angstrom": {"In13–O90": 3.07, "In17–O203": 2.55, "In21–O113": 2.63, "Hf144–O188": 3.66, "Hf144–O206": 3.05}, "largest_move_of_a_host_atom_angstrom": {"within 5 Å": 1.26, "beyond": 0.42}, "included_correction_for_periodic_images_eV": 0.0, "near_atoms_angstrom": {"In17": [0.17, 0.89, -0.11], "F251": [-0.97, -0.95, -0.26], "O126": [1.2, -0.51], "O225": [1.47, 0.03, -1.61], "O102": [1.99, 0.37], "Hf146": [0.04, -2.1, 1.47], "F252": [1.92, 1.96, 0.44], "In1": [0.32, -1.87, -2.07], "O203": [0.29, 1.57, 2.34], "O106": [-1.41, -1.01, 2.43], "O120": [0.28, 2.48, -1.68], "O90": [0.97, -2.84, -0.34], "O57": [-0.72, -0.44, -3.04], "Hf156": [2.34, 0.89, 2.37], "O60": [-1.83, -3.05, 0.87], "In21": [3.47, 0.7, -1.14], "O112": [-3.32, -0.55, -1.74], "In18": [-3.04, -2.3, -0.68], "In38": [3.08, -2.61, -0.17], "O180": [0.7, -2.19, 3.48], "O115": [-1.88, -2.97, -2.41], "O185": [-0.02, 4.28, 0.3], "O116": [-3.97, -1.28, 1.01], "In3": [1.87, 3.84, -1.17], "O113": [4.13, 1.4, 1.31], "O56": [-4.16, 2.04], "O220": [3.45, 2.69, -1.85], "O70": [1.39, -2.62, -3.76], "In13": [-1.03, -4.95, 0.68], "O237": [3.02, 4.47, 0.44], "O174": [-2.43, 4.65, 1.63], "O202": [-4.62, -3.61, -0.58], "O84": [-2.21, -5.47, -0.94]}}], "higher_forms_with_the_passivant": {"charge 0": {"HSE06": [{"eV_higher": 0.1, "net_spin_moment_mu_B": 0, "new_bonds_angstrom": {"In2–O216": 2.47, "In13–O174": 2.13, "In17–F251": 2.15, "Hf144–F252": 2.27, "Hf146–F251": 2.33, "Hf147–F252": 2.22, "Hf156–F252": 2.23}, "broken_bonds_angstrom": {"In13–O90": 3.18, "In24–O174": 3.0, "O129–Hf147": 3.32}}], "r²SCAN": [{"eV_higher": 0.15, "net_spin_moment_mu_B": 0, "new_bonds_angstrom": {"In13–O174": 2.14, "In17–F251": 2.15, "Hf144–F252": 2.27, "Hf146–F251": 2.34, "Hf147–F252": 2.22, "Hf156–F252": 2.23}, "broken_bonds_angstrom": {"In13–O90": 3.09, "In24–O174": 2.95, "O129–Hf147": 3.28}}, {"eV_higher": 0.31, "net_spin_moment_mu_B": 0, "new_bonds_angstrom": {"In13–O174": 2.26, "In17–F251": 2.18, "In17–F252": 2.16, "In21–F252": 2.31, "Hf146–F251": 2.31, "Hf156–F252": 2.38}, "broken_bonds_angstrom": {"In13–O90": 2.81, "In21–O113": 2.72}}, {"eV_higher": 0.42, "net_spin_moment_mu_B": 0, "new_bonds_angstrom": {"In1–F252": 2.13, "In8–O64": 2.32, "In13–O174": 2.42, "In13–F252": 2.17, "In17–F251": 2.11, "In33–O80": 2.48, "Hf146–F251": 2.25}, "broken_bonds_angstrom": {"In1–O225": 3.2, "In8–O239": 3.12, "In13–O90": 2.98, "In24–O61": 3.17, "O129–Hf147": 2.88}}, {"eV_higher": 1.04, "net_spin_moment_mu_B": 0, "new_bonds_angstrom": {"In17–F251": 2.18, "In17–F252": 2.33, "In46–F252": 2.28, "Hf146–F251": 2.32}}]}}, "charges_tried_and_not_held_with_the_passivant": {"r²SCAN": {"+2": "a hole lay in the stack's own filled states, wholly or in part", "+1": "the charge or a change of bonds went elsewhere in the stack"}}, "run_times": ["r²SCAN relaxation in our DFT code, 48 runs (249 to 251 atoms): 114 to 2,213 s each on 16 vCPUs (AMD EPYC, Intel Xeon).", "search of the defect's forms with the learned potential PET-MAD, 6 runs (249 to 251 atoms): 302 to 754 s each on 16 vCPUs (AMD EPYC, Intel Xeon).", "r²SCAN single point with a search for lower states in our DFT code, 6 runs (249 to 251 atoms): 163 to 534 s each on 32 vCPUs (AMD EPYC, Intel Xeon).", "r²SCAN rough single points on the proposed forms in our DFT code, 12 runs (249 to 251 atoms): 107 to 360 s each on 16 vCPUs (AMD EPYC, Intel Xeon).", "relaxations with a learned potential, and not DFT, 10 runs (249 to 251 atoms): 6 to 19 s each on one shared H100.", "HSE06 relaxation in our DFT code, 7 runs (249 to 251 atoms): 23 to 67 s each on one H200.", "HSE06 single point with a search for lower states in our DFT code, 5 runs (249 to 251 atoms): 55 to 62 s each on one H200.", "HSE06 relaxation in our DFT code, 6 runs (249 to 251 atoms): 25 to 104 s each on one H100.", "HISS single point with a search for lower states in our DFT code, 3 runs (249 to 250 atoms): 81 to 93 s each on one H200.", "TASK single point with a search for lower states in our DFT code, 3 runs (249 to 250 atoms): 154 to 286 s each on 32 vCPUs (AMD EPYC).", "r²SCAN relaxation in our DFT code, 3 runs (250 to 251 atoms): 16 to 20 s each on one H100.", "HSE06 single point with a search for lower states in our DFT code, 2 runs (251 atoms): 61 to 63 s each on one H100.", "HISS single point with a search for lower states in our DFT code (251 atoms): 78 s on one H100."]}